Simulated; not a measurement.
{"formula": "Na2CaNbF8", "space_group": "I-4m2", "property": "refractive index and optical absorption", "method": {"name": "r²SCAN by independent particles, moved to HSE06's gap, without excitons, local fields, phonons or spin–orbit coupling", "program": "dft", "known_error": "We have no test on magnets, and in our tests on 54 other crystals with direct gaps over 1.2 eV, it missed the refractive index measured below the gap by 3% on average."}, "notes": ["The onsets share the error of HSE06's gap. In our one test on a magnet of a 4d or 5d metal HSE06's gap was about 2 eV wider than the measured one, and in 44 magnetic insulators of 3d metals it missed by 0.7 eV on average.", "Coordinates of k are in the reciprocal axes of the conventional cell.", "The remaining notes are on the crystal's structure and ground state.", "r²SCAN can choose the wrong magnetic order, or give one to a crystal that really has none."], "caution": "Some of these results are doubtful; see the notes after them.", "structure": {"cell": {"a": 5.316, "c": 10.432}, "sites": [["Na", "2a", 0, 0, 0], ["Na", "2c", 0, 0.5, 0.25], ["Ca", "2b", 0, 0, 0.5], ["Nb", "2d", 0, 0.5, 0.75], ["F", "16j", 0.2273, 0.2689, 0.6337]], "relaxed_in": "r²SCAN", "starting_structure": "a calculated one from the Alexandria database"}, "values": {"refractive_index_at_long_wavelengths": 1.51, "electronic_permittivity": 2.29, "refractive_index_at_589_nm": 1.55, "refractive_index_at_589_nm_by_polarisation": {"across c": 1.54, "along c": 1.57}, "birefringence_at_long_wavelengths": 0.013, "birefringence_at_589_nm": 0.039, "abbe_number": null, "onset_of_direct_absorption_at_1_per_μm_eV": 2.2, "onset_above_band_gap_eV": 0.1, "onset_of_direct_absorption_at_10_per_μm_eV": 6.92, "direct_absorption_at_589_nm_per_μm": 0, "efficiency_of_an_ideal_solar_cell_0.5_μm_thick_by_direct_absorption_percent": 3.0}, "ground_state": {"method": "r²SCAN", "program": "dft", "energy_above_hull_meV_per_atom": 34, "magnetic_order": "ferromagnetic", "kind_of_order_is_decided_in_this_method": false}, "notes_on_the_results": {"notes": ["Every transition is moved up by 1.61 eV, which makes the least direct gap 2.19 eV, as in HSE06. The band gap in HSE06 is 2.11 eV, and without phonons nothing is absorbed between the two.", "The transition across r²SCAN's least direct gap, at a point near k = (0.61, 0, 0), is forbidden or nearly so: its Kane energy 2|p|²/m is under 0.01 eV. No transition at that point up to 3.0 eV higher has a mean Kane energy of 1 eV.", "The polarisations' onsets lie close together: their spread, from where one reaches 1 per μm to where all do, is 0.06 eV.", "Up to 9 eV, the mean ε₂, smoothed by 0.1 eV, has a peak of 0.42 at 7.6 eV.", "The mean index doesn't rise from 656 nm to 486, where it is 1.53 and 1.52, so it has no Abbe number.", "Sunlight (AM1.5G) offers 12.4 mA/cm² above the band gap of 2.11 eV, of which a film 500 nm thick on a mirror, with no reflection at its front, absorbs 1.9 by direct transitions. With only the radiative loss of a perfect absorber with that gap, a film's efficiency would be 3.0%. That is as uncertain as the absorption near the edge.", "The shift exceeds the gap that it corrects, so the strength of the absorption near the edge is uncertain. Where that absorption is strong, the index is uncertain too, even at long wavelengths. In a magnet one shift for all transitions is crude, and those within an ion's own shell, which colour many such crystals, are missing. Its magnetic order, with its orbitals, has less symmetry than the given structure, and so adds to any difference between polarisations. Domains, or warmth, would average that part out.", "The order of its spins splits polarisations that the given structure makes alike, so the spread of the onsets is unsure, and the birefringence may owe something to that order.", "The remaining notes are on the crystal's structure and ground state.", "The magnetic order is undecided, since the lowest states are too close to rank with confidence.", "The gap depends on the order: in r²SCAN and on the same k-points, another state, with opposed spins and no net moment, has a gap that is 0.07 eV wider.", "A distortion to a lower symmetry strains the crystal by up to 0.3% and shifts atoms by up to 0.02 Å, which is averaged out in the structure that is given.", "Without a U, the gap in r²SCAN of a compound with moments on an open d shell can be several times too narrow."]}, "run_times": {"this_property": ["HSE06 single point with band energies (12 atoms, 48 k-points, bands at 5 k-points, spin-polarised): 80 s on 16 vCPUs (Intel Xeon).", "r²SCAN single point with independent-particle optics (12 atoms, 245 k-points, 93 bands, k·p interpolation between the k-points, spin-polarised): 43 s on 16 vCPUs (Intel Xeon).", "r²SCAN single point with independent-particle optics (12 atoms, 245 k-points, 1 k-point for the optics, 26 empty bands, spin-polarised): 44 s on 16 vCPUs (Intel Xeon).", "Together these used 45 vCPU-minutes."]}}